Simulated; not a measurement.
{"formula": "Fe2SeS", "space_group": "P4mm", "property": "phonon spectrum", "method": {"name": "harmonic phonons by finite displacements in r²SCAN+rVV10", "program": "The DFT code for the forces and phonopy 4.13 for the interpolation, with our own scripts for the force constants and sums", "known_error": "In our tests of r²SCAN on magnetic insulators, mostly with a U, the highest optical frequency at Γ, without any longitudinal shift, was typically 1% from the measured one and at worst 35% (17 crystals), and the entropy, which lacks the spins' part, up to 22% too low (4)."}, "notes": ["The force constants are from frozen waves at 6 distinct wavevectors, on a superlattice that is at least 7 Å across.", "Its magnetic state has less symmetry than its space group, as has any distortion that comes with it, which can split modes, and where it makes two kinds of one named point, the softer is listed.", "The sums over the modes are given whether or not the crystal survives to each temperature, and leave out anharmonicity, thermal expansion and the spins' part.", "An instability between the calculated wavevectors could be missed, as could a weak one to a uniform strain.", "The Debye temperature is that of a Debye spectrum with the same mean frequency, and can lie far from the usual one, which rests on the sound waves.", "The dispersion's lines are in the reciprocal axes of the conventional cell, and run from Γ up to the wave that doubles the primitive cell. A point with * is interpolated, which is least sure for the lowest branches, and can make a real mode imaginary. On a superlattice under 10 Å across, a low mode with * can be off by half or more, as one was in our test of HfVGe. The moments make some equivalent directions unlike. Each line is only one of those, and its indices don't say which. Without the LO–TO splitting, its longitudinal modes may be too low at ζ = 0, and any interpolated point is less sure.", "The remaining notes are on the crystal's structure and ground state.", "In square sheets of Fe in tetrahedra, r²SCAN gives moments that are too large, and often a gap. Real crystals with such sheets are mostly metals, with smaller moments or, as in FeSe and LiFeAs, no magnetic order.", "r²SCAN+rVV10 can choose the wrong magnetic order, or give one to a crystal that really has none."], "caution": "Some of these results are doubtful; see the notes after them.", "values": {"has_imaginary_modes": false, "highest_frequency_cm-1": 346, "optical_frequencies_at_gamma_cm-1": [130, 148, 186, 228, 243, 249, 321, 327, 345], "frequencies_at_zone_boundary_cm-1": {"Z": [35, 35, 52, 128, 144, 187, 219, 242, 250, 324, 326, 345], "R": [70, 71, 97, 126, 185, 187, 228, 253, 256, 307, 321, 336], "M": [75, 82, 132, 166, 174, 203, 205, 206, 286, 304, 309, 343], "A": [76, 90, 131, 166, 174, 203, 204, 205, 285, 305, 311, 341], "X": [78, 82, 97, 126, 183, 184, 228, 253, 253, 307, 319, 337]}, "dispersion_cm-1": {"(ζ, 0, 0)": {"ζ = 0": [0, 0, 0, 130, 148, 186, 228, 243, 249, 321, 327, 345], "ζ = 1/8*": [24, 32, 41, 133, 151, 186, 224, 246, 251, 318, 326, 344], "ζ = 1/4*": [48, 62, 72, 134, 161, 187, 220, 249, 255, 313, 323, 342], "ζ = 3/8*": [67, 81, 88, 130, 174, 188, 222, 252, 255, 309, 320, 339], "ζ = 1/2": [78, 82, 97, 126, 183, 184, 228, 253, 253, 307, 319, 337]}, "(ζ, ζ, 0)": {"ζ = 0": [0, 0, 0, 130, 148, 186, 228, 243, 249, 321, 327, 345], "ζ = 1/8*": [25, 30, 67, 135, 151, 184, 222, 243, 256, 318, 322, 345], "ζ = 1/4*": [50, 56, 113, 149, 163, 178, 214, 241, 269, 311, 312, 346], "ζ = 3/8*": [69, 75, 128, 168, 170, 181, 208, 227, 280, 305, 309, 344], "ζ = 1/2": [75, 82, 132, 166, 174, 203, 205, 206, 286, 304, 309, 343]}, "(0, 0, ζ)": {"ζ = 0": [0, 0, 0, 130, 148, 186, 228, 243, 249, 321, 327, 345], "ζ = 1/8*": [13, 13, 20, 130, 147, 186, 226, 243, 249, 321, 327, 345], "ζ = 1/4*": [24, 25, 37, 129, 146, 186, 224, 243, 250, 322, 326, 345], "ζ = 3/8*": [32, 32, 48, 129, 145, 187, 220, 242, 250, 323, 326, 345], "ζ = 1/2": [35, 35, 52, 128, 144, 187, 219, 242, 250, 324, 326, 345]}}, "density_of_states": {"bin_width_cm-1": 20, "percent_of_modes": [0, 2, 5, 10, 3, 3, 6, 5, 8, 8, 6, 5, 8, 4, 1, 12, 8, 5]}, "mean_frequency_cm-1": 201, "mean_frequency_by_element_cm-1": {"Fe": 195, "Se": 155, "S": 259}, "debye_temperature_of_the_mean_frequency_K": 386, "widest_gap_cm-1": 17, "branch_groups": [{"branches": 9, "range_cm-1": [0, 286], "kinetic_energy_percent": {"Fe": 55, "Se": 33, "S": 12}}, {"branches": 3, "range_cm-1": [303, 346], "kinetic_energy_percent": {"S": 64, "Fe": 34}}], "zero_point_energy_meV_per_atom": 37.4, "vibrational_free_energy_meV_per_atom": {"50 K": 37, "100 K": 33, "200 K": 17, "298 K": -10, "600 K": -135, "1000 K": -359}, "vibrational_entropy_J_per_K_mol_atoms": {"50 K": 3.4, "100 K": 9.9, "200 K": 21.9, "298 K": 30.6, "600 K": 47.2, "1000 K": 59.8}, "isochoric_heat_capacity_J_per_K_mol_atoms": {"50 K": 5.9, "100 K": 13.4, "200 K": 20.5, "298 K": 22.8, "600 K": 24.4, "1000 K": 24.7}, "isochoric_specific_heat_at_298_K_J_per_g_K": 0.409, "mean_on_site_force_constant_N_per_m": {"Fe": 151, "Se": 138, "S": 143}, "rms_displacement_along_one_axis_at_298_K_Å": {"Fe": 0.111, "Se": 0.112, "S": 0.111}, "rms_displacement_along_one_axis_at_0_K_Å": {"Fe": 0.047, "Se": 0.044, "S": 0.052}, "rms_displacement_by_axis_at_298_K_Å": {"Fe": {"c": 0.132, "perpendicular to c": 0.099}, "Se": {"c": 0.109, "perpendicular to c": 0.113}, "S": {"c": 0.111, "perpendicular to c": 0.112}}}, "structure": {"cell": {"a": 3.865, "c": 5.262}, "sites": [["Fe", "2c", 0.5, 0, 0], ["Se", "1a", 0, 0, 0.277], ["S", "1b", 0.5, 0.5, 0.7658]], "relaxed_in": "r²SCAN+rVV10", "starting_structure": "a calculated one from the Open Quantum Materials Database"}, "ground_state": {"method": "r²SCAN+rVV10", "program": "dft", "energy_above_hull_meV_per_atom": 0, "magnetic_order": "antiferromagnetic"}, "notes_on_the_results": {"notes": ["No Born charges could be had, so the LO–TO splitting is left out near Γ, and the top of each band of modes may be too low. So may the highest frequency, and any gap between the bands may be too wide or not be real.", "The zone's boundary is listed only where a wave doubles the cell. The softest mode there has 51% of its kinetic energy on Fe, 36% on Se and 13% on S, and moves the atoms mostly perpendicular to c.", "The displacements are rough, since they rest on long waves that slide layers, chains or molecules past one another.", "The forces are those of its calculated antiferromagnetic order at 0 K.", "The remaining notes are on the crystal's structure and ground state.", "In its magnetic order, a distortion strains the crystal by up to 2.3%, which is averaged out in the structure that is given."]}, "run_times": {"this_property": ["r²SCAN+rVV10 single point, 33 runs (spin-polarised): from 16 s (8 atoms, 384 k-points) to 49 s (16 atoms, 192 k-points) on 16 vCPUs (AMD EPYC), summing to 18 min.", "PBEsol+U single point (8 atoms, 72 k-points, spin-polarised): 9 s on 4 vCPUs (AMD EPYC).", "PBEsol+U relaxation (8 atoms, 72 k-points, spin-polarised, 8 steps): 18 s on 4 vCPUs (AMD EPYC).", "PBEsol+U relaxation (8 atoms, 245 k-points, spin-polarised, 2 steps): 6 s on 16 vCPUs (AMD EPYC).", "PBEsol+U single point with band energies (8 atoms, 245 k-points, bands at 143 k-points, spin-polarised): 19 s on 16 vCPUs (AMD EPYC).", "PBEsol+U single point with band energies, 2 runs (8 atoms, 245 k-points, spin-polarised): 19 s (bands at 11 k-points) and 22 s (bands at 28 k-points) on 4 vCPUs (AMD EPYC).", "PBEsol+U DFPT permittivity and Born charges with their ground state (8 atoms, 128 k-points, 128-point k-mesh for the field's response in a reduced basis, 960-point k-mesh for the sum of the electric susceptibility, spin-polarised): 3.4 min on 16 vCPUs (AMD EPYC).", "PBEsol+U DFPT permittivity and Born charges with their ground state (8 atoms, 600 k-points, 600-point k-mesh for the field's response in a reduced basis, 840-point k-mesh for the sum of the electric susceptibility, spin-polarised): 9.1 min on 32 vCPUs (AMD EPYC).", "phonopy, phonon spectrum and thermal properties from given force constants (4 atoms): 2 s on 4 vCPUs (AMD EPYC).", "phonopy, phonon density of states from given force constants (4 atoms): 2 s on 4 vCPUs (AMD EPYC).", "phonopy, phonon dispersion from given force constants (4 atoms): 2 s on 4 vCPUs (AMD EPYC).", "Together these used 11 vCPU-hours."]}}